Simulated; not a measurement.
{"formula": "Ti2Bi3Sb", "space_group": "Fmm2", "property": "magnetic ground state among collinear orders", "method": {"name": "r²SCAN", "program": "dft", "known_error": "On metals with no moment on V to Ni or in an f shell in our tests, it told rightly whether a magnet has a net moment or is an antiferromagnet in 4 of 7, gave moments to 7 of 18 that have no magnetic order, and made weak magnets' moments several times too large. Its competing phases and elements may have used any of our builds. Put on one zero, their energies agreed within 0.13 meV per atom in nine of ten, but about one magnetic run in fifty ended in another state."}, "notes": ["The moments are spins alone, and a site's is that within a sphere whose radius is about 0.4 of its atom's shortest bond.", "The values with spin–orbit coupling rest on a further run, with no atom moved and the spins started along c. All the others leave it out."], "caution": "Some of these results are doubtful; see the notes after them.", "values": {"magnetic_order": "antiferromagnetic", "kind_of_order_is_decided_in_this_method": true, "net_moment_μB_per_formula_unit": 0.0, "site_moments_μB": {"Ti": [0.68, -0.68]}, "with_spin_orbit": {"sizes_of_spin_moments_μB": {"Ti": 0.71}}, "without_it_on_the_same_k_points": {"sizes_of_spin_moments_μB": {"Ti": 0.7}}, "list_of_orders": [{"order": "the ground state's order (spins opposed in all of the Ti–Ti pairs at 2.94 Å and none at 4.87 Å)", "energy_meV_per_magnetic_atom": -13.3}, {"order": "no moments", "energy_meV_per_magnetic_atom": 0}]}, "structure": {"cell": {"a": 5.889, "b": 9.772, "c": 9.893}, "sites": [["Ti", "8b", 0.25, 0.25, 0], ["Bi", "4a", 0, 0, 0.0991], ["Bi", "8c", 0, 0.157, 0.7506], ["Sb", "4a", 0, 0, 0.4092]], "relaxed_in": "r²SCAN", "starting_structure": "a calculated one from the Open Quantum Materials Database"}, "ground_state": {"method": "r²SCAN", "program": "dft", "energy_above_hull_meV_per_atom": 59}, "notes_on_the_results": {"notes": ["By their coarse meshes of k-points, the list's energies can be several meV off.", "Spins are opposed in all of the Ti–Ti pairs at 2.94 Å. The spins form alternating (100) layers, 2.9 Å apart. Only some starts reach its moments, and DFT often gives such a metal moments that the real one lacks, so this one's may not be real.", "This is the lowest state found from 11 collinear starts. The list's distances and energies, per Ti, are from rougher runs with fewer k-points, on the structure relaxed from parallel spins. With the two compared states relaxed and with the full k-points, this state lies 13.4 meV per Ti below the state without moments."]}}